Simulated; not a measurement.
{"material": "amorphous Ta₆₅Ga₃₅ oxide", "nominal_atomic_percent": {"Ga": 11.11, "O": 68.25, "Ta": 20.63}, "how_its_cells_were_made": "The learned potential PET-MAD-S 1.6 cooled 6 melts of about 101 atoms (starting temperature 3900 to 4500 K) at 85 to 98 K/ps, with its pressure corrected to DFT's, to 45% of their starting temperature, and then to 300 K in a few ps. VASP, in r²SCAN+rVV10 without spin, then relaxed each glass's atoms and volume at 0 K. Springs kept the hot anions from pairing. So fast a quench leaves more disorder than a real glass has, and the composition may really crystallise or unmix.", "cell": "Number 4 of 6. One cell's values scatter about the glass's.", "atoms_in_the_cell": {"Ga": 12, "O": 68, "Ta": 20}, "structure": {"method": "A learned potential's quench, last relaxed in r²SCAN+rVV10 by our DFT code.", "cubic_cell_side_angstrom": 11.261, "positions_angstrom": {"Ga": [[10.79, 3.07, 4.48], [6.34, 0.63, 6.78], [8.36, 2.13, 9.0], [3.48, 7.02, 3.68], [2.59, 3.01, 6.43], [2.13, 2.65, 3.38], [4.47, 4.3, 1.81], [2.93, 1.48, 9.38], [8.37, 10.11, 8.29], [5.12, 7.23, 0.82], [8.27, 3.83, 6.26], [10.43, 9.47, 3.25]], "O": [[6.35, 5.95, 0.41], [5.2, 2.02, 7.0], [4.44, 6.05, 2.44], [7.91, 1.92, 2.71], [4.25, 10.34, 1.38], [6.38, 3.99, 9.78], [3.81, 4.18, 7.05], [7.53, 0.84, 5.4], [3.39, 7.24, 0.24], [9.76, 3.91, 3.22], [10.66, 8.63, 10.06], [5.16, 1.54, 0.57], [11.11, 9.02, 1.62], [1.03, 4.23, 10.45], [1.82, 2.18, 8.01], [10.12, 10.02, 7.77], [5.5, 0.32, 3.55], [9.31, 10.89, 3.4], [4.22, 2.74, 9.35], [10.9, 7.63, 6.55], [0.86, 3.65, 5.89], [1.36, 4.28, 3.02], [10.09, 1.58, 8.59], [2.75, 10.64, 5.87], [3.51, 11.12, 8.78], [7.74, 1.59, 10.64], [3.97, 6.32, 5.27], [4.1, 8.06, 7.51], [5.88, 8.59, 10.93], [1.66, 7.06, 3.47], [8.82, 5.56, 6.8], [7.58, 0.49, 8.12], [8.6, 8.29, 1.02], [0.5, 1.75, 3.68], [8.02, 3.74, 0.88], [7.4, 3.14, 7.69], [3.48, 2.7, 2.19], [1.83, 6.05, 6.75], [6.99, 9.6, 3.91], [7.71, 5.97, 2.81], [2.44, 1.08, 11.12], [3.91, 8.82, 3.91], [7.1, 11.1, 1.45], [11.0, 4.19, 8.01], [9.34, 8.1, 3.89], [8.2, 10.01, 10.11], [11.0, 6.51, 8.63], [0.41, 0.85, 6.13], [6.09, 8.25, 2.19], [9.44, 6.04, 10.96], [2.84, 2.01, 4.97], [7.34, 3.93, 4.72], [1.68, 9.18, 8.0], [9.74, 2.77, 5.99], [7.72, 8.53, 7.56], [6.04, 3.47, 2.2], [9.16, 3.87, 9.76], [3.61, 4.52, 0.24], [5.72, 5.65, 7.47], [7.01, 7.1, 5.31], [10.71, 5.59, 4.92], [3.15, 5.91, 8.99], [5.3, 10.39, 6.77], [2.48, 0.4, 2.91], [7.63, 6.33, 9.14], [0.57, 9.95, 4.28], [0.73, 6.6, 11.06], [10.53, 6.38, 1.95]], "Ta": [[11.2, 2.24, 7.33], [7.62, 5.08, 10.66], [11.22, 8.61, 8.18], [6.95, 1.94, 0.97], [0.34, 5.81, 3.29], [7.4, 6.73, 7.33], [2.52, 5.78, 10.71], [5.12, 9.83, 2.99], [3.52, 0.88, 1.32], [7.33, 9.47, 0.33], [0.02, 5.75, 6.75], [10.73, 5.01, 9.86], [3.6, 9.93, 7.39], [7.88, 4.11, 2.94], [7.58, 7.68, 3.68], [10.48, 7.73, 0.45], [1.53, 0.19, 4.67], [7.6, 0.25, 3.68], [3.77, 6.25, 7.09], [5.37, 3.51, 8.13]]}}, "density": {"method": "The volume that VASP's r²SCAN+rVV10 gave after the learned potential's quench.", "known_error": "It was 4% from the measured density (root mean square) in 45 oxide glasses and dense films.", "g_per_cm3": 6.45}, "thermal_conductivity": {"method": "Calculated by the harmonic theory of Allen and Feldman, in r²SCAN+rVV10 without spin, by our plane-wave PAW DFT code. That relaxed the cell's atoms again at its volume, to 0.003 eV/Å, and found its force constants by perturbation theory, at 500 eV and Γ. They were interpolated to 4×4×4 wavevectors, with the long-ranged forces of the Born charges. A mode's diffusivity sums its couplings to the others by the heat flux, and we gave that sum's delta function a Gaussian's standard deviation of 1.1 meV, which is four spacings of the lower half of the modes. The modes have Bose–Einstein statistics, and the structure is frozen at every temperature. Anharmonicity, the long free paths of sound waves, any electrons' heat and a film's interfaces are left out.", "known_error": "It usually reads low, and it failed its check on films. For about 55 bulk oxide glasses at room temperature, it gave a median 0.8 of the measured value, and 0.65 to 1.1 for eight in ten. About a quarter of those were measured as diffusivities, which we multiplied by our own heat capacities. For 19 oxide and nitride films the median was 0.8 too, but that range was 0.5 to 1.6, and it predicted the changes between one laboratory's films no better than assuming none. In–Zn and In–Ga–Zn oxides read 0.45 to 0.75, and no oxide of Hf or Zr could be checked. Other temperatures are nearly unchecked, and the cold values can be much lower still, as Si₃N₄'s was at 100 K.", "at_300_k_w_per_m_k": 0.6, "along_x_y_and_z_at_300_k_w_per_m_k": [0.577, 0.593, 0.631], "by_temperature_w_per_m_k": {"100 K": 0.334, "150 K": 0.436, "200 K": 0.507, "250 K": 0.56, "300 K": 0.6, "400 K": 0.655, "500 K": 0.688, "600 K": 0.708}}, "dielectric_response": {"method": "Perturbation theory in r²SCAN+rVV10 by our DFT code, on a shifted 2×2×2 mesh, with the ions' part from the harmonic modes at Γ. One soft mode can dominate that part in a cell.", "known_error": "These weren't themselves checked against measurements. In 356 oxide cells both constants were a median 2% above those of a method in VASP, whose static constant erred by about 25% against measured oxides. That one was 1.6 to 1.8 times too high for five of nine films with much La or Zr, and only 0.4 to 0.6 of the four highest measured constants, those of Nb₂O₅, SrTa₂O₆, LaLuO₃ and a bismuth borate.", "electronic_dielectric_constant": 3.68, "static_dielectric_constant": 12.0, "mean_born_charges_e": {"Ga": 3.27, "O": -2.2, "Ta": 5.53}}, "run_times": ["r²SCAN+rVV10 relaxation, perturbation theory with a field and Allen–Feldman sums in our DFT code (100 atoms): 586 s on 16 vCPUs (AMD EPYC)."]}